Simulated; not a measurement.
{"formula": "Cu3OF5", "space_group": "Pc", "property": "magnetic ordering temperature, exchange couplings and magnons", "method": {"name": "r²SCAN fit to collinear orders' energies, with a classical Monte Carlo", "program": "The DFT code and UppASD 6.0.2", "known_error": "Our tests had too few crystals with such spins to give its error."}, "notes": ["The Curie–Weiss temperature is much rougher than an ordering temperature, and can have the wrong sign where couplings compete.", "An element's sites are numbered as they come in the structure.", "The remaining notes are on the crystal's structure and ground state.", "r²SCAN can choose the wrong magnetic order, or give one to a crystal that really has none."], "caution": "Some of these results are doubtful; see the notes after them.", "structure": {"cell": {"a": 4.504, "b": 4.574, "c": 10.171, "beta": 111.66}, "sites": [["Cu", "2a", 0, 0.2186, 0], ["Cu", "2a", 0.3042, 0.2524, 0.3407], ["Cu", "2a", 0.6224, 0.2498, 0.657], ["O", "2a", 0.2662, 0.0883, 0.4983], ["F", "2a", 0.0146, 0.4202, 0.834], ["F", "2a", 0.3692, 0.4391, 0.1835], ["F", "2a", 0.5725, 0.0525, 0.8144], ["F", "2a", 0.7179, 0.4751, 0.5161], ["F", "2a", 0.9189, 0.0408, 0.155]], "relaxed_in": "r²SCAN", "starting_structure": "a calculated one from the Materials Project"}, "values": {"neel_temperature_K": null}, "ground_state": {"method": "r²SCAN", "program": "dft", "energy_above_hull_meV_per_atom": 73, "magnetic_order": "antiferromagnetic"}, "notes_on_the_results": {"notes": ["The fit is too poor for any of the figures below to be given as a value. Such a misfit comes from couplings of more than two spins, from orbitals that are filled differently in different orders, or from longer couplings than could be fitted.", "The couplings are from the energies of collinear orders, with the relaxed crystal held. 97 runs were made, in cells of up to 36 atoms, of which 33 are left out, for moments that changed their sizes or directions. The k-meshes have 48 to 100 points.", "They are fitted to E = −Σ J e·e over pairs of unit vectors, so a positive J favours parallel spins. There are 7 couplings, out to 3.5 Å, which take in those of longer bonds. Of the couplings, 4 are too small to tell from none, and taken as none. The fit misses the energies by 9.1 meV per spin, where those energies span 63 meV per spin. The spins are Cu1 0.6, Cu2 0.7 and Cu3 1.0 μB, within atomic spheres.", "The chief couplings in meV, each with the first atom's number of such neighbours and how their spins lie: Cu2–Cu3 +9.8 (1 at 3.00 Å, parallel); Cu1–Cu2 −17.4 (1 at 3.28 Å, opposed); Cu1–Cu3 −25.7 (1 at 3.42 Å, opposed).", "All of one atom's couplings add up to: Cu1 +43.1, Cu2 +27.1, Cu3 +35.5 meV. In such a sum each counts as positive where it favours this order. In the model, parallel spins lie 29 meV per spin above this order, with the structure held.", "In the model this order is stable against every small turn, so no spiral, canting or other order lies lower.", "In a classical Monte Carlo (UppASD) it is disordered even at a twenty-fifth of the 140 K of mean field, so no ordering temperature or magnons are given. Its couplings of over a twentieth of the strongest join the spins only into small groups. The Curie–Weiss temperature is −67 K for these classical spins.", "With the same couplings, quantum spins that all had one S would have mean-field and Curie–Weiss temperatures (S + 1)/S times as large as these classical ones. But the model's moments differ in size, and if the real spins do too, no such factor holds.", "The remaining notes are on the crystal's structure and ground state.", "Without a U, the gap in r²SCAN of a compound with moments on an open d shell can be several times too narrow."]}, "run_times": {"this_property": ["r²SCAN single point, 97 runs (spin-polarised): from 16 s to 1.9 min (both of those: 36 atoms, 48 k-points) on 16 vCPUs (Intel Xeon), summing to 91 min.", "UppASD, classical Heisenberg Monte Carlo temperature scan with the model's ground state and spin waves (6 spins and 6 couplings per cell, supercells of some thousands of spins): 5 s on 16 vCPUs (Intel Xeon).", "Together these used 24 vCPU-hours."]}}